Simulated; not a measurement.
{"formula": "Zn11InGa", "space_group": "C2/m", "property": "plasma frequency and Fermi velocity", "method": {"name": "r²SCAN", "program": "The DFT code and BoltzTraP2 26.3.1", "known_error": "In our tests on 28 metals, its plasma frequencies missed the measured ones by 13% in the median and were mostly too high, most of all in the magnets Fe and FeSn, at 1.7 and 2.6 times the measured."}, "notes": ["BoltzTraP2 interpolated the bands from 6850 irreducible k-points. The sums over the Fermi surface are at 300 K, without spin–orbit coupling. The plasma frequency is Drude's, unscreened. All electrons are taken to have one mean free path λ, which isn't calculated. Correlations that make electrons heavier are left out."], "values": {"plasma_frequency_eV": 7.21, "rms_fermi_velocity_1e5_m_per_s": 10.6, "resistivity_times_mean_free_path_1e-16_ohm_m2": 10.7, "lowest_plasma_frequency_eV": 6.34, "highest_plasma_frequency_eV": 8.0, "resistivity_times_mean_free_path_along_best_axis_1e-16_ohm_m2": 9.15, "resistivity_times_mean_free_path_along_worst_axis_1e-16_ohm_m2": 12.8}, "structure": {"cell": {"a": 5.882, "b": 11.605, "c": 6.994, "beta": 117.83}, "sites": [["Zn", "2a", 0, 0, 0], ["Zn", "4f", 0.25, 0.25, 0.5], ["Zn", "8j", 0.1171, 0.3871, 0.7242], ["Zn", "8j", 0.1401, 0.174, 0.8474], ["In", "2c", 0, 0, 0.5], ["Ga", "2b", 0, 0.5, 0]], "relaxed_in": "r²SCAN", "starting_structure": "a calculated one from the Alexandria database"}, "ground_state": {"method": "r²SCAN", "program": "dft", "energy_above_hull_meV_per_atom": 91, "magnetic_order": "none"}, "notes_on_the_results": {"notes": ["The plasma frequency is 8.00 eV at 13° from a, 7.18 at 13° from the normal to the ab plane and 6.34 along b, with a root mean square of 7.21. On their own k-mesh, these sums have 0.29 states per eV and atom at the Fermi level.", "The resistivity times λ is 9.15 × 10⁻¹⁶ Ω m² at 10° from a, 10.7 at 10° from the normal to the ab plane and 12.8 along b, with a harmonic mean of 10.7."]}, "run_times": {"this_property": ["r²SCAN single point with band energies, 13 runs (13 atoms, 240 k-points): from 12 s (bands at 125 k-points) to 47 s (bands at 1,291 k-points) on 16 vCPUs (AMD EPYC), summing to 6.4 min.", "BoltzTraP2, band interpolation and Boltzmann transport, 4 runs (13 atoms, 8 bands): from 15 s (336 irreducible k-points) to 64 s (2,581 irreducible k-points) on 4 vCPUs (Intel Xeon), summing to 1.9 min.", "BoltzTraP2, band interpolation and Boltzmann transport (13 atoms, 8 bands, 6,850 irreducible k-points): 2.1 min on 32 vCPUs (AMD EPYC).", "Together these used 3.0 vCPU-hours."]}}